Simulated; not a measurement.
{"formula": "CaNi4Ge2", "space_group": "P4_2/mnm", "property": "Bader charges", "method": {"name": "r²SCAN, with Bader's analysis of the density", "program": "our DFT code", "known_error": "In our tests on over 100 crystals, our DFT code's and VASP's mean charges of an element differed by 0.01 e in the median, and by about 0.3 e at most, in perchlorates, where our DFT code's match a calculation with all the electrons."}, "notes": ["A Bader charge is not an oxidation state: in a salt it's usually smaller, and in an alloy it also counts how the atoms share the space.", "Our own script averages the atoms' charges, and gives any maximum of the density on a bond between two like atoms of a non-metal or metalloid to those atoms.", "Electrons between the atoms, as in an electride, count as an atom's unless the density has a maximum there."], "caution": "The crystal's structure or ground state is in some doubt; see the notes after the results.", "structure": {"cell": {"a": 7.262, "c": 3.702}, "sites": [["Ca", "2a", 0, 0, 0], ["Ni", "8i", 0.1546, 0.5835, 0], ["Ge", "4f", 0.2764, 0.2764, 0]], "relaxed_in": "r²SCAN", "starting_structure": "a calculated one from the Alexandria database"}, "values": {"mean_charges_e": {"Ca": 1.35, "Ni": -0.2, "Ge": -0.27}, "mean_basin_volumes_Å3": {"Ca": 12.2, "Ni": 13.0, "Ge": 16.6}}, "ground_state": {"method": "r²SCAN", "program": "our DFT code", "energy_above_hull_meV_per_atom": 15, "magnetic_order": "none"}, "notes_on_the_results": {"notes": ["The remaining notes are on the crystal's structure and ground state.", "Learned potentials relaxed some other structures of this formula and put them higher, and DFT didn't calculate them, so one may still be lower."]}, "run_times": {"this_property": ["Our DFT code, r²SCAN single point with Bader charges (14 atoms, 448 k-points): 44 s on 4 vCPUs (AMD EPYC)."]}}